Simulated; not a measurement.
{"material": "amorphous SiO₂/largely crystalline HfO₂ with an oxide layer of 50% Ho and 50% Tl", "family": "dipole layers between amorphous silica and largely crystalline hafnia", "design": {"dopant": "Ho", "codopant": "Tl", "share": 50}, "added_cations_1e14_per_cm2": {"Ho": 3.63, "Tl": 3.63}, "method": "Learned potentials made this structure. NEP89 quenched the two films, and PET-MAD relaxed them, and then, with every mass set to 25 u, melted the middle of the stack at 5000 K, held it at 3200 K for 4.5 ps, cooled it to 1400 K in 9 ps and then to 100 K, and relaxed it. r²SCAN in our DFT code at 500 eV (PAW, Γ point, dipole correction) then relaxed it for up to 12 steps, towards 0.12 eV/Å. Atoms tagged 0 stayed where the potentials put them, and those tagged 2 moved as one body. The undoped stacks' and crystalline oxides' values were calculated beforehand in our DFT code, with the same PAW files. A threshold shift is the vacuum step of a blank, which is the same stack with a layer of HfO₂, less this stack's. The learned potential is poor for open 4f shells, so it melted Y in place of Ho, and only the DFT relaxation tells the two apart. There Ho is trivalent, with its 4f electrons held in the core, so their levels are left out of the gap.", "check_against_measurements": "This method missed its check: for six elements, differences between mean shifts were 0.32 V off, where 0.25 was allowed and predicting no change gives 0.44. That supports a large change's direction, and not its size. The other quantities are unchecked. No measured shift was compared for Ho. No measured shift was compared for Tl.", "limits": "There is no silicon channel, gate metal or fixed charge, and the layer was put at the interface by hand. The potentials have no explicit long-range electrostatics. PET-MAD's energies favour large dipoles more than r²SCAN's do, so it probably exaggerates differences between layers. The slab's free faces can set its gap. The melt's height is fixed by an assumed volume for each oxide, which the added thickness mostly repeats.", "note": "This is one small glass. Its step scatters from glass to glass by 0.6 to 1.2 V, depending on the layer, so only the mean of many is a prediction. A state's shares are as our DFT code divides it among the atoms, and another division would give other shares.", "caution": "Some of these results are doubtful; see the notes after them.", "zero_of_the_shifts": "The blank only adds HfO₂ to HfO₂, which should shift nothing, yet its vacuum step lies 0.26 ± 0.05 V from that of the stack with no layer, for an unknown cause. So the zero of these shifts is unsure by about that much, and those from the blank were mostly more negative than the measured ones.", "threshold_shift_of_all_cells_V": {"mean": -0.807, "standard_error": 0.076, "cells": 126, "mean_from_the_stack_with_no_layer": -0.536}, "r2SCAN": {"vacuum_step_hafnia_less_silica_eV": 0.187, "slab_gap_eV": 3.663, "highest_filled_state_shares": {"Si": 0.0, "O": 0.95, "Hf": 0.04, "Tl": 0.0, "Ho": 0.0}, "lowest_empty_state_shares": {"Si": 0.02, "O": 0.37, "Hf": 0.03, "Tl": 0.55, "Ho": 0.03}, "threshold_shift_V": -1.715, "largest_force_left_eV_per_angstrom": 0.103, "dopants": {"Ho": {"effective_coordination_number": 4.74, "oxygen_bond_angstrom": 2.216, "share_of_its_oxygens_on_Si": 0.19, "share_of_its_oxygens_on_Hf": 0.81}, "Tl": {"effective_coordination_number": 2.08, "oxygen_bond_angstrom": 2.48, "share_of_its_oxygens_on_Si": 0.4, "share_of_its_oxygens_on_Hf": 0.7}}, "Si_O_Si_bridges": 43, "oxygens_on_one_Si": 10, "O_O_bonds": 0}, "structure_from_the_learned_potentials": {"cell_angstrom": [10.5, 10.5, 29.0], "elements": "Si O O O O O O O O O Si O Si O O Si Si Si O O O O Si O O O O O Si O O Si O O O Si Si O O O O O O O O Si O Si O O Si Si Si O Si Si Si Si O O Si O O Si O O O Si O O Si O O O Hf Hf Hf O O Hf Hf O O O O Hf O O O Hf O O Hf O O O Hf O O Hf Hf Hf O Hf O O O O Hf O Hf O O O Hf Hf O O O O Hf O Hf O Hf O O O O Hf O O O O O O O Hf O O O O Hf Hf Tl O O O O O Tl Ho Ho Ho O O O Tl Ho Tl", "tags": "1011111110001011000010010010010011111100010010001011111110001100110001112112111111112222111212121212212112212222211121222121221212221121112112221111111111111111", "positions_angstrom": [[6.627, 3.155, 14.033], [1.604, 3.578, 8.506], [9.082, 1.586, 9.541], [3.12, 3.62, 10.684], [7.608, 5.181, 11.375], [8.088, 9.728, 9.786], [7.552, 10.208, 12.387], [5.094, 5.541, 10.831], [5.548, 9.839, 10.591], [5.848, 6.997, 8.868], [1.526, 3.075, 6.972], [8.261, 9.441, 5.241], [8.433, 0.938, 13.074], [1.726, 1.472, 6.907], [9.413, 7.063, 12.089], [1.856, 6.836, 10.652], [8.939, 3.014, 5.887], [4.393, 4.19, 6.914], [9.164, 0.213, 7.364], [5.529, 4.785, 5.856], [4.094, 1.408, 9.778], [5.599, 0.946, 6.07], [9.341, 0.075, 5.747], [1.911, 7.339, 12.179], [7.541, 5.536, 7.426], [2.897, 3.779, 6.309], [5.723, 3.09, 10.896], [0.413, 10.182, 5.485], [8.28, 0.438, 8.685], [2.121, 6.683, 17.917], [4.138, 5.215, 8.147], [7.196, 8.347, 5.873], [1.216, 5.343, 10.465], [7.035, 7.862, 11.4], [0.635, 0.06, 10.081], [10.286, 1.355, 10.592], [1.508, 9.394, 9.348], [5.903, 4.369, 13.136], [1.435, 9.415, 7.725], [3.192, 10.084, 5.837], [8.231, 4.339, 5.184], [9.779, 0.89, 12.073], [5.116, 2.912, 7.61], [6.744, 0.899, 8.4], [8.466, 6.774, 9.549], [7.1, 5.345, 5.866], [7.702, 2.66, 6.911], [7.386, 6.855, 8.369], [2.974, 9.57, 10.025], [7.171, 6.848, 5.186], [1.638, 3.82, 10.091], [4.591, 6.126, 9.409], [4.213, 2.451, 10.992], [0.637, 2.715, 10.759], [4.343, 10.341, 9.631], [8.186, 6.702, 11.154], [7.061, 9.442, 11.034], [1.708, 10.411, 6.468], [7.702, 8.119, 7.403], [9.097, 1.572, 5.096], [6.13, 4.528, 11.538], [4.685, 6.803, 17.547], [4.488, 10.1, 8.066], [6.295, 1.896, 7.208], [0.912, 7.989, 9.909], [3.856, 1.712, 12.357], [5.653, 8.899, 5.891], [4.717, 10.113, 6.457], [10.487, 3.394, 6.398], [3.264, 6.922, 9.838], [3.482, 5.774, 17.746], [10.386, 3.786, 15.719], [4.729, 5.961, 23.904], [1.142, 5.678, 20.244], [1.706, 8.615, 18.721], [6.167, 9.464, 22.377], [4.686, 3.05, 17.92], [0.322, 1.676, 17.474], [3.824, 4.823, 19.069], [9.965, 1.236, 19.277], [3.529, 1.69, 14.337], [5.946, 9.752, 20.205], [0.825, 2.399, 20.289], [8.659, 2.656, 19.279], [2.287, 5.963, 23.853], [0.917, 2.463, 22.372], [9.979, 9.462, 23.904], [5.053, 0.714, 22.086], [3.561, 1.926, 16.539], [7.638, 4.506, 19.61], [0.628, 9.389, 20.215], [10.302, 7.713, 22.089], [1.581, 3.035, 16.298], [5.054, 7.712, 22.091], [8.741, 10.143, 19.734], [10.303, 4.214, 22.088], [7.142, 10.182, 18.329], [2.287, 2.463, 23.845], [0.17, 9.06, 14.61], [8.833, 4.211, 23.481], [6.17, 2.462, 22.382], [0.002, 5.754, 18.568], [9.979, 5.962, 23.904], [9.111, 8.148, 20.056], [1.546, 9.702, 17.141], [5.053, 4.211, 22.09], [2.328, 0.71, 21.89], [5.443, 1.023, 18.172], [0.918, 5.964, 22.378], [2.287, 9.466, 23.851], [3.581, 4.21, 23.478], [7.538, 2.465, 23.86], [7.581, 4.208, 21.897], [5.742, 2.376, 20.324], [2.157, 3.883, 19.855], [0.036, 0.1, 15.844], [7.58, 0.718, 21.897], [6.489, 3.832, 17.978], [7.58, 7.712, 21.896], [4.728, 9.462, 23.901], [3.581, 0.711, 23.476], [2.478, 3.465, 14.452], [6.167, 5.961, 22.38], [3.483, 4.525, 16.682], [3.582, 7.711, 23.479], [7.538, 9.466, 23.851], [7.521, 8.116, 18.816], [2.331, 4.214, 21.892], [8.822, 4.931, 17.881], [8.832, 7.712, 23.48], [9.981, 2.461, 23.901], [10.302, 0.712, 22.086], [6.26, 5.872, 20.247], [5.439, 2.283, 14.652], [4.728, 2.46, 23.904], [3.303, 2.246, 19.251], [5.911, 9.188, 17.133], [4.541, 0.813, 20.054], [7.538, 5.964, 23.853], [1.407, 1.266, 15.085], [9.059, 6.037, 20.066], [2.33, 7.712, 21.895], [0.918, 9.463, 22.376], [8.833, 0.712, 23.48], [4.371, 8.582, 13.124], [3.546, 9.42, 19.075], [1.209, 4.142, 18.097], [10.267, 7.742, 18.415], [3.792, 10.237, 14.718], [8.982, 0.769, 14.556], [3.579, 5.486, 14.274], [5.421, 7.717, 19.403], [3.972, 10.211, 16.86], [0.208, 8.66, 12.608], [7.582, 3.798, 15.112], [7.562, 2.297, 12.942], [8.62, 0.536, 17.268], [10.183, 4.261, 13.409], [8.625, 3.011, 16.807], [6.998, 6.974, 16.296]]}, "structure_after_r2SCAN": {"cell_angstrom": [10.5, 10.5, 29.0], "elements": "Si O O O O O O O O O Si O Si O O Si Si Si O O O O Si O O O O O Si O O Si O O O Si Si O O O O O O O O Si O Si O O Si Si Si O Si Si Si Si O O Si O O Si O O O Si O O Si O O O Hf Hf Hf O O Hf Hf O O O O Hf O O O Hf O O Hf O O O Hf O O Hf Hf Hf O Hf O O O O Hf O Hf O O O Hf Hf O O O O Hf O Hf O Hf O O O O Hf O O O O O O O Hf O O O O Hf Hf Tl O O O O O Tl Ho Ho Ho O O O Tl Ho Tl", "tags": "1011111110001011000010010010010011111100010010001011111110001100110001112112111111112222111212121212212112212222211121222121221212221121112112221111111111111111", "positions_angstrom": [[6.562, 3.05, 13.989], [1.604, 3.578, 8.506], [9.036, 1.623, 9.517], [3.04, 3.612, 10.732], [7.512, 5.185, 11.354], [8.084, 9.722, 9.77], [7.544, 10.151, 12.367], [4.998, 5.565, 10.848], [5.529, 9.877, 10.578], [5.848, 6.997, 8.868], [1.526, 3.075, 6.972], [8.261, 9.441, 5.241], [8.409, 0.894, 13.035], [1.726, 1.472, 6.907], [9.36, 7.036, 12.069], [1.837, 6.883, 10.606], [8.939, 3.014, 5.887], [4.393, 4.19, 6.914], [9.164, 0.213, 7.364], [5.529, 4.785, 5.856], [4.05, 1.447, 9.704], [5.599, 0.946, 6.07], [9.341, 0.075, 5.747], [1.901, 7.341, 12.143], [7.541, 5.536, 7.426], [2.897, 3.779, 6.309], [5.641, 3.113, 10.862], [0.413, 10.182, 5.485], [8.28, 0.438, 8.685], [2.118, 6.392, 17.814], [4.138, 5.215, 8.147], [7.196, 8.347, 5.873], [1.192, 5.398, 10.389], [6.99, 7.852, 11.338], [0.634, 0.181, 9.984], [10.245, 1.411, 10.566], [1.486, 9.457, 9.351], [5.843, 4.307, 13.135], [1.435, 9.415, 7.725], [3.192, 10.084, 5.837], [8.231, 4.339, 5.184], [9.743, 0.888, 12.021], [5.116, 2.912, 7.61], [6.744, 0.899, 8.4], [8.468, 6.75, 9.54], [7.1, 5.345, 5.866], [7.702, 2.66, 6.911], [7.386, 6.855, 8.369], [2.947, 9.616, 10.033], [7.171, 6.848, 5.186], [1.586, 3.856, 10.088], [4.564, 6.154, 9.401], [4.148, 2.438, 10.969], [0.536, 2.801, 10.749], [4.318, 10.375, 9.626], [8.132, 6.685, 11.136], [7.033, 9.435, 11.003], [1.708, 10.411, 6.468], [7.702, 8.119, 7.403], [9.097, 1.572, 5.096], [6.038, 4.534, 11.54], [4.684, 6.522, 17.471], [4.488, 10.1, 8.066], [6.295, 1.896, 7.208], [0.876, 8.062, 9.922], [3.829, 1.61, 12.285], [5.653, 8.899, 5.891], [4.717, 10.113, 6.457], [10.487, 3.394, 6.398], [3.228, 6.976, 9.758], [3.48, 5.484, 17.646], [10.311, 3.499, 15.688], [4.729, 5.66, 23.778], [1.122, 5.369, 20.122], [1.68, 8.333, 18.599], [6.168, 9.164, 22.251], [4.678, 2.75, 17.829], [0.266, 1.382, 17.414], [3.818, 4.513, 18.956], [9.942, 0.905, 19.234], [3.485, 1.467, 14.274], [5.916, 9.446, 20.076], [0.805, 2.101, 20.168], [8.615, 2.302, 19.199], [2.287, 5.662, 23.727], [0.917, 2.163, 22.246], [9.98, 9.162, 23.778], [5.053, 0.413, 21.96], [3.53, 1.637, 16.444], [7.618, 4.18, 19.516], [0.62, 9.146, 20.079], [10.302, 7.413, 21.963], [1.506, 2.729, 16.228], [5.054, 7.411, 21.965], [8.689, 9.809, 19.604], [10.303, 3.913, 21.962], [7.091, 9.865, 18.191], [2.287, 2.163, 23.719], [0.015, 8.797, 14.606], [8.834, 3.911, 23.355], [6.171, 2.162, 22.256], [-0.018, 5.45, 18.467], [9.98, 5.662, 23.778], [9.051, 7.826, 19.939], [1.519, 9.421, 17.028], [5.053, 3.911, 21.964], [2.329, 0.41, 21.764], [5.405, 0.71, 18.055], [0.918, 5.663, 22.252], [2.287, 9.166, 23.725], [3.581, 3.91, 23.352], [7.538, 2.165, 23.734], [7.581, 3.908, 21.771], [5.706, 2.087, 20.187], [2.148, 3.575, 19.744], [-0.048, -0.15, 15.826], [7.581, 0.418, 21.771], [6.498, 3.48, 17.852], [7.58, 7.412, 21.77], [4.728, 9.161, 23.775], [3.581, 0.41, 23.35], [2.393, 3.192, 14.388], [6.168, 5.661, 22.254], [3.502, 4.262, 16.559], [3.582, 7.411, 23.353], [7.538, 9.166, 23.725], [7.453, 7.791, 18.691], [2.331, 3.914, 21.766], [8.81, 4.578, 17.81], [8.832, 7.412, 23.354], [9.982, 2.161, 23.775], [10.302, 0.412, 21.96], [6.243, 5.565, 20.12], [5.384, 2.148, 14.574], [4.729, 2.16, 23.778], [3.278, 1.936, 19.14], [5.874, 8.917, 16.952], [4.506, 0.505, 19.954], [7.538, 5.663, 23.727], [1.356, 0.97, 15.021], [9.03, 5.725, 19.958], [2.33, 7.412, 21.769], [0.918, 9.162, 22.25], [8.834, 0.412, 23.354], [4.458, 8.314, 13.157], [3.52, 9.131, 18.948], [1.215, 3.85, 17.991], [10.245, 7.436, 18.322], [3.766, 10.01, 14.61], [8.96, 0.701, 14.507], [3.352, 5.267, 14.214], [5.394, 7.402, 19.326], [3.94, 9.933, 16.771], [0.176, 8.566, 12.618], [7.555, 3.641, 15.065], [7.505, 2.231, 12.87], [8.589, 0.189, 17.129], [9.897, 4.233, 13.521], [8.558, 2.698, 16.746], [6.963, 6.678, 16.21]]}, "notes_on_the_results": {"known_limit": "Where our DFT code holds a lanthanide's 4f shell in the core, it uses pslibrary's PAW files with an added f projector. That projector was set by agreement with VASP, so a repeat in VASP isn't wholly independent. "}, "run_times": ["melt and quench of 2 cells with the learned potential PET-MAD, 64 runs (160 atoms): 2,707 to 10,926 s each on 4 vCPUs (AMD EPYC, Intel Xeon).", "r²SCAN relaxation in our DFT code, 126 runs (160 atoms): 123 to 1,698 s each on 16 vCPUs (AMD EPYC, Intel Xeon).", "HSE06 single point in our DFT code, 4 runs (160 atoms): 469 to 783 s each on 16 vCPUs (AMD EPYC, Intel Xeon)."]}